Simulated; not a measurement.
{"formula": "Y3Rh4As4", "space_group": "Immm", "property": "optical response and colour of a metal", "method": {"name": "r²SCAN", "program": "dft", "known_error": "In our tests on 21 metals, its reflectance near 633 nm missed the measured one by 4 percentage points in the median, but by 19 to 28 in copper, TiN and AuAl₂, and in an earlier test by 38 in VN."}, "notes": ["The spectrum is that of independent particles, without local fields or spin–orbit coupling. The free electrons' damping isn't calculated, but taken as 0.1 eV. The transitions between bands are smeared by 0.1 eV, and their lifetimes, which would smooth peaks and dips, are left out.", "A reflectance is a flat surface's at normal incidence, and the colour is that of its mirror reflection in daylight. They and ε are means over polarisations. The film is free-standing and has that mean ε, and the sunlight is AM1.5G. The sphere is far smaller than the wavelength, and a value for a range is a mean over photon energy.", "The lowest plasmon is taken as the first energy at which ε₁ rises through zero with an ε₂ under 2, or under 5 if that zero is sharp. The strongest peak of energy loss can lie far higher. Over 8 eV ε₁ often grazes zero, so the plasmon can be many eV wide, and another zero could have counted. Its energy hasn't been tested against measurement."], "structure": {"cell": {"a": 4.068, "b": 7.096, "c": 13.618}, "sites": [["Y", "2a", 0, 0, 0], ["Y", "4j", 0.5, 0, 0.3752], ["Rh", "8l", 0, 0.2972, 0.3219], ["As", "4h", 0, 0.2079, 0.5], ["As", "4i", 0, 0, 0.2175]], "relaxed_in": "r²SCAN", "starting_structure": "a calculated one from the Alexandria database"}, "values": {"unscreened_plasma_energy_of_free_electrons_eV": 2.58, "least_unscreened_plasma_energy_over_polarisations_eV": 1.9, "polarisation_of_plasmon_and_onset": "along a", "lowest_plasmon_eV": 18.15, "interband_onset_eV": null, "reflectance_percent": {"450 nm": 46, "550 nm": 47, "633 nm": 46, "650 nm": 46}, "permittivity_at_633_nm": {"ε1": 7.6, "ε2": 17}, "interband_ε2": {"0.5 eV": 34, "0.75 eV": 28, "1 eV": 25, "1.25 eV": 20, "1.5 eV": 16, "2 eV": 17, "3 eV": 14, "5 eV": 8.5}, "colour_CIELAB": {"L*": 74, "a*": 0, "b*": 0, "C*": 0}, "sunlight_absorbed_by_an_opaque_piece_percent": 51, "daylight_through_a_10_nm_film_percent": 26, "width_of_hyperbolic_range_eV": 0.0, "absorption_of_a_small_sphere_in_water_um2_per_um3": {"400 to 700 nm": 13, "700 to 1350 nm": 5.8}, "mean_interband_ε2_from_800_to_2500_nm": 24}, "ground_state": {"method": "r²SCAN", "program": "dft", "energy_above_hull_meV_per_atom": 47, "magnetic_order": "none"}, "notes_on_the_results": {"notes": ["The free electrons' plasma energy is 2.58 eV (3.4 along a, 1.9 along b and 2.2 along c). The plasmon is given for light polarised along a, where the crystal conducts best. That polarisation's ε₁ first rises through zero at 0.94 eV, but with an ε₂ of 21 that is too damped to count as a plasmon. The lowest zero that is sharp, or has little loss, is the plasmon at 18.15 eV.", "For light polarised along a, the ε₂ of the transitions between bands is already over 1 at 0.3 eV, the lowest energy that is looked at, so no onset is given. A clear window, in which it stays under 1 just above the plasmon, is looked for only where the plasmon lies under 5 eV.", "At 633 nm, by axis, ε is 8.9 + 9.9i along a, 2.5 + 24i along b and 11 + 18i along c. Depending on the polarisation, it reflects 36% along a, 55% along b and 46% along c, a contrast of 18 points by the unrounded values.", "The absorption of a small sphere of it in water has no strong, clear peak between 0.5 and 5 eV, but rises to 47 μm² per μm³ by 5 eV. The sphere's plasmon needs ε₁ near −3.5 and a small ε₂.", "From 2.46 eV to 3.49 eV, ε₁ is negative for one polarisation and positive for another, and that is the widest of several such stretches. But to count as hyperbolic it has to be larger in size than ε₂ in both, and no such range is 0.05 eV wide. Within that stretch it comes nearest at 2.64 eV, where ε is 5.1 + 17i along a, −1.7 + 17i along b and 6.7 + 14i along c."]}, "run_times": {"this_property": ["r²SCAN single point with independent-particle optics (11 atoms, 288 k-points, 144-point k-mesh for the optics, 174 bands, k·p interpolation between the k-points): 1.9 min on 4 vCPUs (AMD EPYC)."]}}